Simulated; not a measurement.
{"formula": "C9H7N7", "space_group": "Pc", "property": "spin–orbit splittings at the band edges", "method": {"name": "r²SCAN with spin–orbit coupling", "program": "dft", "known_error": "In our tests on 11 semiconductors with no atom heavier than tellurium, r²SCAN's split-off energies were typically 5% under the measured ones (in Carrier and Wei, arXiv:cond-mat/0403409), while its gaps are usually too narrow, and its spin splittings have had only one test against measurement (Sakano et al., arXiv:1205.3005)."}, "notes": ["The bands, and so the gap, were made self-consistent with spin–orbit coupling, with no atom moved.", "Coordinates of k are in the reciprocal axes of the conventional cell.", "The remaining notes are on the crystal's structure and ground state.", "In a crystal of molecules, the gap in r²SCAN+rVV10 was typically 35 to 45% narrower than by G₀W₀ in our tests."], "values": {"r²SCAN_gap_without_the_coupling_eV": 3.57, "r²SCAN_gap_with_the_coupling_eV": 3.57, "valence_top_at": "zone-boundary point k = (0, 0.5, 0)", "conduction_bottom_at": "zone-boundary point k = (0.5, 0, 0)", "valence_spin_splitting_meV": 0, "valence_spin_splitting_coefficient_α_eV_Å": "under 0.05", "conduction_spin_splitting_meV": 0, "conduction_spin_splitting_coefficient_α_eV_Å": "under 0.05"}, "structure": {"cell": {"a": 3.6, "b": 7.729, "c": 15.44, "beta": 92.56}, "sites": [["C", "2a", 0, 0.0001, 0], ["C", "2a", 0.1065, 0.1382, 0.9424], ["C", "2a", 0.1165, 0.3096, 0.9713], ["C", "2a", 0.209, 0.0995, 0.8584], ["C", "2a", 0.2331, 0.4396, 0.9174], ["C", "2a", 0.3277, 0.2288, 0.804], ["C", "2a", 0.34, 0.3983, 0.8342], ["C", "2a", 0.4691, 0.4556, 0.193], ["C", "2a", 0.6233, 0.314, 0.3101], ["H", "2a", 0.0334, 0.3429, 0.0358], ["H", "2a", 0.1946, 0.0321, 0.3347], ["H", "2a", 0.2372, 0.4277, 0.4399], ["H", "2a", 0.4188, 0.1961, 0.7401], ["H", "2a", 0.3595, 0.4453, 0.6496], ["H", "2a", 0.6706, 0.282, 0.3777], ["H", "2a", 0.7488, 0.1333, 0.1057], ["N", "2a", 0.0543, 0.1682, 0.4886], ["N", "2a", 0.4682, 0.4661, 0.2812], ["N", "2a", 0.6139, 0.3074, 0.1706], ["N", "2a", 0.7142, 0.2177, 0.2451], ["N", "2a", 0.7954, 0.1353, 0.6123], ["N", "2a", 0.8416, 0.0206, 0.0765], ["N", "2a", 0.9245, 0.2472, 0.5591]], "relaxed_in": "r²SCAN+rVV10", "starting_structure": "a measured one from the Crystallography Open Database"}, "ground_state": {"method": "r²SCAN+rVV10", "program": "dft", "energy_above_hull_meV_per_atom": 274, "magnetic_order": "none"}, "notes_on_the_results": {"notes": ["Without the coupling, neither edge is a threefold level that lies clear of the other bands, so no split-off energy is given.", "Spins at the valence edge: the band's two branches lie within 1 meV of each other. Near the zone-boundary point k = (0, 0.5, 0) they have no splitting that is linear in k, or one with a coefficient under 0.05 eV Å.", "Spins at the conduction edge: the band's two branches lie within 1 meV of each other. Near the zone-boundary point k = (0.5, 0, 0) they have no splitting that is linear in k, or one with a coefficient under 0.05 eV Å.", "The remaining notes are on the crystal's structure and ground state.", "Its volume ends 5% smaller than in the measured structure from which it began. The calculation leaves out thermal and zero-point expansion."]}, "run_times": {"this_property": ["r²SCAN single point (46 atoms, 24 k-points): 24 s on 4 vCPUs (Intel Xeon).", "r²SCAN single point (46 atoms, 96 k-points): 25 s on 16 vCPUs (Intel Xeon).", "r²SCAN single point with band energies, 2 runs (46 atoms, 24 k-points): 22 s (bands at 44 k-points) and 32 s (bands at 81 k-points) on 16 vCPUs (Intel Xeon).", "r²SCAN+SOC single point with band energies (46 atoms, 24 k-points, with a search for the band edges over many further k-points): 2.6 min on 16 vCPUs (Intel Xeon).", "Together these used 64 vCPU-minutes."]}}